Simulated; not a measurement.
{"formula": "RhPd8Au2", "space_group": "C2/m", "property": "electric field gradients and quadrupole couplings", "method": {"name": "r²SCAN", "program": "our DFT code", "known_error": "These runs use our DFT code's usual PAW data, as the ground state did."}, "notes": ["The gradients are for atoms at rest. Vzz is the tensor's principal value of largest size. A coupling is the size of eQVzz/h, for the isotope's tabulated quadrupole moment Q (Stone, IAEA, INDC(NDS)-0833, 2021). A site's number counts its element's sites in the structure's order.", "Spin–orbit coupling is left out, which can move the gradients at and beside Au. In our tests it moved some heavy elements' by next to nothing, and Bi's in Bi₂Se₃ by over half.", "The gradients are those of the magnetic state, whose order, uneven filling of the orbitals or slight distortion can give a site a gradient or an asymmetry that the structure's symmetry forbids. Where it makes a site's atoms differ, the largest is given. An NQR line leaves out the hyperfine field of that order, which would split it.", "The remaining notes are on the crystal's structure and ground state.", "The magnetic orders were compared without spin–orbit coupling, which is strong on Rh, and can change which is lowest.", "r²SCAN can give a metal moments that are too large, or that the real one lacks, and can choose the wrong order."], "caution": "Some of these results are doubtful; see the notes after them.", "values": {"sites": {"Rh": {"Vzz_1e21_V_per_m2": -1.66, "asymmetry": 0.89}, "Pd1": {"Vzz_1e21_V_per_m2": 1.79, "asymmetry": 0.54, "isotope": "105Pd", "quadrupole_coupling_size_MHz": 28.6, "highest_NQR_line_MHz": 8.16}, "Pd2": {"Vzz_1e21_V_per_m2": 1.09, "asymmetry": 0.45, "isotope": "105Pd", "quadrupole_coupling_size_MHz": 17.4, "highest_NQR_line_MHz": 5.05}, "Pd3": {"Vzz_1e21_V_per_m2": -1.65, "asymmetry": 0.18, "isotope": "105Pd", "quadrupole_coupling_size_MHz": 26.3, "highest_NQR_line_MHz": 7.84}, "Pd4": {"Vzz_1e21_V_per_m2": 1.35, "asymmetry": 0.85, "isotope": "105Pd", "quadrupole_coupling_size_MHz": 21.5, "highest_NQR_line_MHz": 5.82}, "Au": {"Vzz_1e21_V_per_m2": -2.07, "asymmetry": 0.14, "Vzz_axis": "at 45° to its shortest bond (to Pd)", "isotope": "197Au", "quadrupole_coupling_size_MHz": 27.4, "highest_NQR_line_MHz": 13.8}}}, "structure": {"cell": {"a": 14.235, "b": 3.925, "c": 6.264, "beta": 105.34}, "sites": [["Rh", "2a", 0, 0, 0], ["Pd", "4i", 0.0894, 0, 0.4524], ["Pd", "4i", 0.1798, 0, 0.9057], ["Pd", "4i", 0.274, 0, 0.3642], ["Pd", "4i", 0.4553, 0, 0.2732], ["Au", "4i", 0.3636, 0, 0.8201]], "relaxed_in": "r²SCAN", "starting_structure": "a calculated one from the Alexandria database"}, "ground_state": {"method": "r²SCAN", "program": "our DFT code", "energy_above_hull_meV_per_atom": 41, "magnetic_order": "ferromagnetic"}, "notes_on_the_results": {"notes": ["By Löwdin's projections in our DFT code, Au's d orbitals hold 9.67 electrons, and dxy + dx²−y² − (dxz + dyz)/2 − dz² is −0.02, with z along the axis of Vzz. These counts move charge from anions to cations, so they compare only between sites with like neighbours, and to about 0.03 electron. A positive imbalance makes Vzz more positive, but uneven p orbitals, which aren't counted, often outweigh it.", "The gradient at Pd1, Pd2, Pd3 and Pd4 is what is left of large parts that cancel. In our repeats of gradients over 0.3 × 10²¹ V/m² that passed our other checks, our DFT code's and VASP's sizes differed by over a quarter at 3 of 36 sites of Pd.", "The gradient at Au is less sure than the known error says. Those of linear gold(I) were 11 to 38% too small, and those of square-planar gold(III) up to 1.9 mm/s off, most of all where the measured one is near zero.", "At Rh, Pd1, Pd2, Pd3 and Pd4, a coarser mesh of k-points may change the gradient by up to a quarter, or by 0.04 × 10²¹ V/m² where it is small.", "Where the asymmetry is near 1, Vzz's sign and axis say little."]}, "run_times": {"this_property": ["Our DFT code, r²SCAN single point with electric field gradients (11 atoms, 1,250 k-points, spin-polarised): 3.3 min on 16 vCPUs (Intel Xeon).", "Our DFT code, r²SCAN single point with electric field gradients on a coarser k-mesh as a check (11 atoms, 600 k-points, spin-polarised): 59 s on 16 vCPUs (Intel Xeon).", "Our DFT code, r²SCAN single point (11 atoms, 600 k-points, spin-polarised): 86 s on 16 vCPUs (AMD EPYC).", "Together these used 92 vCPU-minutes."]}}